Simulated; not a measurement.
{"formula": "Fe2CoGe", "space_group": "F-43m", "property": "plasma frequency and Fermi velocity", "method": {"name": "r²SCAN", "program": "The DFT code and BoltzTraP2 26.3.1", "known_error": "In our tests on 28 metals, its plasma frequencies missed the measured ones by 13% in the median and were mostly too high, most of all in the magnets Fe and FeSn, at 1.7 and 2.6 times the measured."}, "notes": ["BoltzTraP2 interpolated the bands from 145 irreducible k-points. The sums over the Fermi surface are at 300 K, without spin–orbit coupling. The plasma frequency is Drude's, unscreened. All electrons are taken to have one mean free path λ, which isn't calculated. Correlations that make electrons heavier are left out.", "These are the figures of the magnetic order that is given, and can change much with that order.", "The remaining notes are on the crystal's structure and ground state.", "r²SCAN puts the magnetic metals Cr, Fe and Co too low in energy beside many of their compounds, so one that has been made can seem unstable, most of all where that element is among its competing phases.", "r²SCAN can give a metal moments that are too large, or that the real one lacks, and can choose the wrong order."], "structure": {"cell": {"a": 5.692}, "sites": [["Fe", "4a", 0, 0, 0], ["Fe", "4c", 0.25, 0.25, 0.25], ["Co", "4b", 0.5, 0.5, 0.5], ["Ge", "4d", 0.75, 0.75, 0.75]], "relaxed_in": "r²SCAN", "starting_structure": "a calculated one from the Materials Cloud three-dimensional crystals database, as copied in the data set Massive Atomic Diversity"}, "values": {"plasma_frequency_eV": 5.96, "rms_fermi_velocity_1e5_m_per_s": 4.88, "resistivity_times_mean_free_path_1e-16_ohm_m2": 8.5, "spin_polarisation_of_current_percent": 76}, "ground_state": {"method": "r²SCAN", "program": "dft", "energy_above_hull_meV_per_atom": 47, "magnetic_order": "ferromagnetic"}, "notes_on_the_results": {"notes": ["The mean plasma frequency is 5.59 eV for the majority spin and 2.06 eV for the minority spin, which add in squares. In these sums the two spins have 0.20 and 0.46 states per eV and atom, with root-mean-square velocities of 8.29 and 2.02 × 10⁵ m/s. With one relaxation time, the current's spin polarisation is 76%, in favour of the majority spin."]}, "run_times": {"this_property": ["r²SCAN single point with band energies, 3 runs (4 atoms, 17×17×17 k-mesh, spin-polarised): from 60 s (bands at 145 k-points) to 73 s (bands at 320 k-points) on 4 vCPUs (Intel Xeon), summing to 3.4 min.", "BoltzTraP2, band interpolation and Boltzmann transport, 2 runs (4 atoms, 6 bands): 16 s (72 irreducible k-points) and 17 s (145 irreducible k-points) on 4 vCPUs (AMD EPYC).", "Together these used 16 vCPU-minutes."]}}